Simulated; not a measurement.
{"material": "RhTe on SiGe(110)", "family": "metallic compounds on silicon and germanium", "design": {"semiconductor": "SiGe", "face": "(110)", "contact": "RhTe"}, "name": "RhTe on SiGe(110)", "semiconductor": "SiGe", "semiconductor_face": "(110)", "contact": "RhTe", "contact_structure": "relaxed from COD 4124647", "contact_space_group": "P6_3/mmc", "spin": "none, so any magnetic order is left out", "terminating_element": null, "segregated_element": null, "method": "Periodic cells of alternating semiconductor and contact, each with two interfaces and its own orientation of the contact, which takes the strain. The learned potential PET-MAD chose each cell's endings and arrangement. Our DFT code then relaxed all but the semiconductor's middle in r²SCAN (PAW, 480 eV). A barrier joins r²SCAN's Fermi level to the bulk's HSE06 band edges through the electrostatic potential in that middle, with spin–orbit coupling in the valence edge. It and the interface energy are means of the cell's two interfaces. The interface energy is against the bulk semiconductor and the strained contact, whose strain energy is the learned potential's, at the chemical potentials given, which are in the middle of any range that is left free, and against the pure element for any added atoms. That with no reservoir has each cell at the potentials that favour it least, of those that the two crystals allow. A relaxation has settled once its forces are under 0.12 eV/Å and the next step promises under 0.03 eV, or once they are under 0.35 eV/Å and two steps have gained under 0.03 eV.", "check_against_measurements": {"summary": "This method failed its comparison with measurements on such contacts. Against published barriers of 12 compound contacts on Si and Ge, half of them sputtered nitrides and most with one reading, it was 0.30 eV off (root mean square). The difference between two contacts was 0.36 eV off, which is worse than the 0.26 eV of predicting none, and had the right sign in only 7 of 18 pairs that differ by 0.2 eV or more. Three of the nitrides, including the worst miss, had an amorphous layer at the interface, which the calculation lacks, but it fails without them too. SiGe and interface energies are unchecked. So these values are this method's, and aren't known to be a real contact's.", "properties": {}}, "notes": ["every interface is clean and at 0 K; the search lets the outer 3 to 4 Å of each crystal mix, which for a reactive metal can take up most or all of the contact, as that may be only 11 Å thick", "the search is short and can miss the lowest arrangement, and the barriers have no image lowering or band bending", "the k-mesh is shifted to leave out the zone's centre, so states at a band's very edge aren't sampled; a negative barrier means that the Fermi level lies in the band, and its size is rough", "VASP supplied the band edges' small steps from the k-mesh to the true extrema, and the spin–orbit shift", "SiGe is an ordered crystal, which stands for the alloy with equal parts"], "caution": "Some of these results are doubtful; see the notes after them.", "electron_barrier_eV": 0.73, "hole_barrier_eV": 0.31, "hse06_band_gap_eV": 1.03, "interface_energy_J_per_m2": -0.31, "interface_energy_with_no_reservoir_J_per_m2": 0.11, "values_are": "means over the cells", "cells_without_a_result": 0, "barrier_standard_error_eV": 0.1, "barrier_standard_error_is": "from the difference between a cell's two interfaces", "chemical_potentials_against_the_elements_eV": {"Si": 0.01, "Ge": 0.01, "Rh": -0.34, "Te": -0.34}, "cells": [{"contact_face": "(10-10)", "contact_strains_percent": [-2.5, -2.8], "area_angstrom2": 43.5, "formula": "Ge26Rh22Si28Te16", "electron_barrier_eV": 0.73, "hole_barrier_eV": 0.3, "interface_energy_J_per_m2": -0.45, "rough_electron_barriers_at_the_semiconductors_upper_and_lower_faces_from_the_field_in_its_middle_eV": [0.55, 0.91], "k_mesh": [4, 4, 1], "largest_force_eV_per_angstrom": 0.104, "relaxation_settled": true, "thickest_mixed_layer_angstrom": 2.0, "contact_atoms": 38, "contact_atoms_over_3.6_angstrom_from_the_semiconductors": 24, "structure_from_the_learned_potential": {"lattice_angstrom": [[3.921, 5.545, 0.0], [-3.921, 5.545, 0.0], [-0.691, 2.498, 43.061]], "species": ["Te", "Te", "Te", "Te", "Rh", "Rh", "Si", "Si", "Ge", "Rh", "Rh", "Ge", "Rh", "Ge", "Si", "Si", "Ge", "Si", "Si", "Ge", "Ge", "Si", "Si", "Ge", "Ge", "Si", "Si", "Ge", "Ge", "Si", "Si", "Ge", "Ge", "Si", "Si", "Ge", "Ge", "Si", "Si", "Ge", "Ge", "Si", "Si", "Ge", "Ge", "Si", "Si", "Ge", "Ge", "Ge", "Ge", "Si", "Si", "Si", "Si", "Ge", "Ge", "Ge", "Rh", "Ge", "Si", "Si", "Si", "Rh", "Rh", "Si", "Rh", "Rh", "Te", "Te", "Te", "Te", "Rh", "Rh", "Rh", "Rh", "Te", "Te", "Te", "Te", "Rh", "Rh", "Rh", "Rh", "Te", "Te", "Te", "Te", "Rh", "Rh", "Rh", "Rh"], "cartesian_positions_angstrom": [[-0.967, 6.446, -16.236], [2.928, 6.402, -16.174], [0.938, 3.553, -14.679], [1.007, 9.177, -14.701], [2.902, 5.258, -13.81], [-0.923, 7.405, -13.708], [0.681, 5.856, -13.022], [-1.968, 5.466, -12.895], [-0.543, 1.556, -12.407], [-0.357, 3.948, -11.838], [0.543, 9.503, -11.735], [-1.763, 8.459, -11.559], [1.996, 5.46, -11.082], [1.737, 7.881, -10.356], [0.174, 10.873, -9.918], [-0.045, 5.326, -9.932], [-1.896, 6.865, -9.677], [1.953, 8.347, -7.931], [1.981, 2.763, -7.795], [0.016, 4.137, -7.836], [0.002, 9.721, -7.803], [-3.926, 5.558, -5.87], [0.007, 5.536, -5.89], [-1.951, 6.918, -5.855], [1.956, 6.943, -5.936], [-1.96, 8.317, -3.921], [-1.96, 2.772, -3.921], [0.0, 9.703, -3.921], [0.0, 4.158, -3.921], [0.0, 0.0, -1.96], [0.0, 5.545, -1.96], [-1.96, 6.931, -1.96], [1.96, 6.931, -1.96], [-1.96, 8.317, 0.0], [-1.96, 2.772, 0.0], [0.0, 9.703, 0.0], [0.0, 4.158, 0.0], [-3.921, 5.545, 1.96], [0.0, 5.545, 1.96], [-1.96, 6.931, 1.96], [1.96, 6.931, 1.96], [1.96, 2.772, 3.921], [-1.96, 2.772, 3.921], [0.0, 9.703, 3.921], [0.0, 4.158, 3.921], [-3.925, 5.56, 5.867], [-0.005, 5.537, 5.888], [-1.957, 6.941, 5.909], [1.951, 6.931, 5.883], [0.001, 9.695, 7.798], [-0.012, 4.148, 7.849], [-1.964, 8.32, 7.906], [1.952, 8.31, 7.852], [0.01, 11.079, 9.764], [-0.007, 5.498, 9.827], [1.899, 6.899, 9.771], [-1.918, 6.953, 9.892], [0.028, 9.708, 11.718], [-0.123, 1.727, 11.5], [0.043, 4.202, 11.824], [-1.899, 7.962, 12.202], [1.592, 7.85, 12.135], [0.36, 6.109, 13.447], [-1.846, 4.307, 13.463], [2.119, 4.38, 13.494], [0.372, 0.435, 13.481], [-1.572, 7.077, 14.345], [2.427, 7.103, 14.297], [0.242, 3.444, 15.212], [0.224, 8.959, 15.238], [-1.674, 6.181, 16.891], [2.266, 6.203, 16.841], [0.292, 1.78, 18.398], [0.298, 7.321, 18.392], [0.293, 4.55, 17.554], [0.279, 10.093, 17.569], [2.25, 3.418, 19.1], [-1.667, 3.42, 19.101], [0.296, 6.193, 20.734], [0.292, 0.646, 20.736], [2.253, 7.329, 22.267], [-1.667, 7.316, 22.275], [-1.665, 4.555, 21.445], [2.253, 4.552, 21.447], [0.297, 3.414, 22.99], [0.285, 8.956, 22.986], [-1.67, 6.135, 24.572], [2.252, 6.183, 24.586], [0.289, 7.31, 26.057], [0.279, 1.798, 26.033], [0.273, 10.097, 25.332], [0.315, 4.557, 25.347]]}, "structure_relaxed_in_r2scan": {"lattice_angstrom": [[3.921, 5.545, 0.0], [-3.921, 5.545, 0.0], [-0.807, 2.495, 43.018]], "species": ["Te", "Te", "Te", "Te", "Rh", "Rh", "Si", "Si", "Ge", "Rh", "Rh", "Ge", "Rh", "Ge", "Si", "Si", "Ge", "Si", "Si", "Ge", "Ge", "Si", "Si", "Ge", "Ge", "Si", "Si", "Ge", "Ge", "Si", "Si", "Ge", "Ge", "Si", "Si", "Ge", "Ge", "Si", "Si", "Ge", "Ge", "Si", "Si", "Ge", "Ge", "Si", "Si", "Ge", "Ge", "Ge", "Ge", "Si", "Si", "Si", "Si", "Ge", "Ge", "Ge", "Rh", "Ge", "Si", "Si", "Si", "Rh", "Rh", "Si", "Rh", "Rh", "Te", "Te", "Te", "Te", "Rh", "Rh", "Rh", "Rh", "Te", "Te", "Te", "Te", "Rh", "Rh", "Rh", "Rh", "Te", "Te", "Te", "Te", "Rh", "Rh", "Rh", "Rh"], "cartesian_positions_angstrom": [[-0.856, 6.455, -16.244], [3.065, 6.483, -16.161], [1.137, 3.662, -14.695], [1.095, 9.218, -14.711], [3.137, 5.406, -13.725], [-0.872, 7.359, -13.734], [0.765, 5.842, -13.048], [-2.065, 5.511, -12.927], [-0.55, 1.65, -12.204], [-0.374, 4.043, -11.879], [0.544, 9.412, -11.681], [-1.767, 8.394, -11.578], [2.018, 5.439, -11.063], [1.548, 7.751, -10.234], [0.194, 10.803, -9.895], [-0.059, 5.309, -9.936], [-1.922, 6.859, -9.659], [1.914, 8.345, -7.87], [1.949, 2.755, -7.77], [-0.016, 4.134, -7.838], [-0.042, 9.727, -7.767], [-3.941, 5.567, -5.848], [-0.014, 5.53, -5.885], [-1.968, 6.919, -5.842], [1.934, 6.93, -5.908], [-1.96, 8.317, -3.921], [-1.96, 2.772, -3.921], [0.0, 9.703, -3.921], [0.0, 4.158, -3.921], [0.0, 0.0, -1.96], [0.0, 5.545, -1.96], [-1.96, 6.931, -1.96], [1.96, 6.931, -1.96], [-1.96, 8.317, 0.0], [-1.96, 2.772, 0.0], [0.0, 9.703, 0.0], [0.0, 4.158, 0.0], [-3.921, 5.545, 1.96], [0.0, 5.545, 1.96], [-1.96, 6.931, 1.96], [1.96, 6.931, 1.96], [1.96, 2.772, 3.921], [-1.96, 2.772, 3.921], [0.0, 9.703, 3.921], [0.0, 4.158, 3.921], [-3.92, 5.552, 5.863], [-0.003, 5.532, 5.885], [-1.957, 6.938, 5.902], [1.955, 6.926, 5.874], [0.003, 9.689, 7.782], [-0.008, 4.144, 7.838], [-1.959, 8.316, 7.882], [1.956, 8.307, 7.828], [0.017, 11.066, 9.723], [0.009, 5.47, 9.828], [1.909, 6.905, 9.76], [-1.905, 6.941, 9.864], [0.024, 9.735, 11.724], [-0.09, 1.66, 11.493], [0.051, 4.158, 11.83], [-1.861, 7.906, 12.195], [1.623, 7.843, 12.115], [0.396, 6.097, 13.434], [-1.879, 4.268, 13.45], [2.088, 4.35, 13.459], [0.428, 0.452, 13.496], [-1.522, 7.046, 14.34], [2.467, 7.064, 14.276], [0.208, 3.485, 15.206], [0.154, 9.024, 15.239], [-1.664, 6.206, 16.896], [2.258, 6.237, 16.832], [0.286, 1.79, 18.389], [0.3, 7.335, 18.391], [0.297, 4.574, 17.56], [0.255, 10.125, 17.578], [2.241, 3.424, 19.122], [-1.673, 3.45, 19.111], [0.306, 6.19, 20.714], [0.287, 0.657, 20.716], [2.253, 7.343, 22.265], [-1.664, 7.338, 22.257], [-1.666, 4.574, 21.431], [2.26, 4.562, 21.442], [0.301, 3.418, 22.979], [0.295, 8.955, 22.978], [-1.669, 6.13, 24.516], [2.251, 6.201, 24.553], [0.307, 7.371, 26.027], [0.255, 1.833, 26.005], [0.258, 10.115, 25.289], [0.326, 4.576, 25.302]]}}, {"contact_face": "(10-10)", "contact_strains_percent": [-2.5, -2.8], "area_angstrom2": 65.2, "formula": "Ge45Rh34Si45Te24", "electron_barrier_eV": 0.73, "hole_barrier_eV": 0.31, "interface_energy_J_per_m2": -0.16, "rough_electron_barriers_at_the_semiconductors_upper_and_lower_faces_from_the_field_in_its_middle_eV": [0.82, 0.64], "k_mesh": [4, 4, 1], "largest_force_eV_per_angstrom": 0.107, "relaxation_settled": true, "thickest_mixed_layer_angstrom": 2.1, "contact_atoms": 58, "contact_atoms_over_3.6_angstrom_from_the_semiconductors": 35, "structure_from_the_learned_potential": {"lattice_angstrom": [[3.921, 5.545, 0.0], [-7.841, 5.545, 0.0], [-3.455, 2.729, 45.578]], "species": ["Te", "Te", "Te", "Te", "Te", "Te", "Rh", "Rh", "Rh", "Rh", "Rh", "Ge", "Si", "Si", "Ge", "Si", "Rh", "Si", "Rh", "Rh", "Si", "Ge", "Si", "Ge", "Ge", "Ge", "Ge", "Ge", "Si", "Si", "Si", "Ge", "Si", "Si", "Ge", "Si", "Ge", "Ge", "Si", "Si", "Si", "Ge", "Ge", "Ge", "Si", "Si", "Si", "Ge", "Ge", "Ge", "Si", "Si", "Si", "Ge", "Ge", "Ge", "Si", "Si", "Si", "Ge", "Ge", "Ge", "Si", "Si", "Si", "Ge", "Ge", "Ge", "Si", "Si", "Si", "Ge", "Ge", "Ge", "Si", "Si", "Si", "Ge", "Ge", "Ge", "Ge", "Ge", "Si", "Si", "Si", "Ge", "Si", "Ge", "Si", "Ge", "Ge", "Si", "Ge", "Ge", "Si", "Si", "Si", "Ge", "Rh", "Rh", "Rh", "Si", "Ge", "Ge", "Si", "Si", "Rh", "Ge", "Rh", "Rh", "Rh", "Rh", "Te", "Te", "Te", "Te", "Te", "Te", "Rh", "Rh", "Rh", "Rh", "Rh", "Rh", "Te", "Te", "Te", "Te", "Te", "Te", "Rh", "Rh", "Rh", "Rh", "Rh", "Rh", "Te", "Te", "Te", "Te", "Te", "Te", "Rh", "Rh", "Rh", "Rh", "Rh", "Rh"], "cartesian_positions_angstrom": [[-6.469, 4.821, -17.887], [-1.241, 6.692, -17.873], [0.091, 3.025, -17.858], [2.077, 5.87, -16.791], [-3.096, 3.951, -16.735], [-4.611, 7.525, -16.696], [0.099, 7.071, -15.504], [-0.981, 2.776, -15.437], [-2.743, 6.222, -15.325], [-5.807, 5.256, -15.302], [1.916, 3.755, -15.224], [-1.834, 8.43, -14.698], [-0.268, 4.903, -14.582], [-3.97, 10.206, -14.396], [0.829, 1.638, -14.198], [-4.2, 5.731, -13.613], [1.936, 6.019, -13.486], [0.344, 7.846, -13.297], [-3.786, 8.128, -13.203], [-2.143, 4.247, -13.18], [-6.058, 7.953, -12.047], [0.323, 4.536, -12.036], [-1.752, 8.1, -12.0], [-1.422, 2.315, -11.936], [-4.651, 10.047, -11.924], [-4.145, 4.383, -11.663], [-5.952, 6.87, -9.872], [-1.906, 6.942, -9.875], [0.06, 5.584, -9.858], [-3.989, 11.017, -9.79], [-3.902, 5.626, -9.701], [-1.914, 1.43, -9.679], [-5.925, 8.273, -7.897], [-1.928, 8.301, -7.884], [0.028, 4.199, -7.875], [-1.941, 2.842, -7.796], [-3.932, 9.615, -7.861], [-3.921, 4.188, -7.797], [-3.925, 5.568, -5.854], [-7.847, 5.512, -5.91], [0.016, 5.556, -5.888], [-1.947, 6.937, -5.895], [-5.901, 6.926, -5.896], [1.979, 6.937, -5.877], [-1.96, 8.317, -3.921], [-5.881, 8.317, -3.921], [-1.96, 2.772, -3.921], [-3.921, 4.158, -3.921], [-3.921, 9.703, -3.921], [0.0, 4.158, -3.921], [-3.921, 5.545, -1.96], [0.0, 0.0, -1.96], [0.0, 5.545, -1.96], [-1.96, 6.931, -1.96], [-5.881, 6.931, -1.96], [1.96, 6.931, -1.96], [-1.96, 8.317, 0.0], [-5.881, 8.317, 0.0], [-1.96, 2.772, 0.0], [-3.921, 4.158, 0.0], [-3.921, 9.703, 0.0], [0.0, 4.158, 0.0], [-3.921, 5.545, 1.96], [-7.841, 5.545, 1.96], [0.0, 5.545, 1.96], [-1.96, 6.931, 1.96], [-5.881, 6.931, 1.96], [1.96, 6.931, 1.96], [-1.96, 8.317, 3.921], [1.96, 2.772, 3.921], [-1.96, 2.772, 3.921], [-3.921, 4.158, 3.921], [-3.921, 9.703, 3.921], [0.0, 4.158, 3.921], [-3.905, 5.544, 5.917], [-7.854, 5.534, 5.889], [-0.012, 5.545, 5.862], [-1.954, 6.96, 5.905], [-5.878, 6.91, 5.881], [1.946, 6.923, 5.869], [-0.009, 4.098, 7.764], [-3.952, 9.69, 7.855], [-1.983, 2.761, 7.825], [-1.94, 8.37, 7.875], [-5.896, 8.266, 7.861], [-3.892, 4.213, 7.942], [-0.031, 5.461, 9.701], [1.896, 6.898, 9.754], [-3.987, 11.043, 9.842], [-1.879, 7.006, 9.833], [-5.925, 6.864, 9.834], [-3.853, 5.656, 9.932], [-4.057, 9.552, 11.729], [0.136, 4.191, 11.73], [-2.742, 2.473, 11.757], [-5.938, 8.094, 11.881], [-1.258, 8.049, 11.934], [-3.724, 4.757, 12.19], [0.003, 6.276, 12.992], [-5.963, 4.386, 13.038], [-1.65, 4.007, 13.32], [3.308, 5.021, 13.869], [-1.822, 1.602, 13.919], [-5.867, 7.111, 14.188], [-1.776, 6.242, 14.448], [0.339, 4.669, 14.795], [-3.949, 5.558, 14.824], [-1.336, 8.935, 15.086], [2.34, 3.646, 15.475], [-6.836, 5.243, 15.533], [-0.414, 2.6, 15.682], [0.108, 6.956, 15.73], [-2.656, 3.825, 16.713], [-4.037, 7.425, 16.87], [2.538, 5.849, 16.956], [0.589, 2.965, 18.106], [-6.052, 4.798, 18.084], [-0.757, 6.615, 18.131], [1.185, 5.275, 19.346], [-4.026, 3.412, 19.202], [-5.318, 7.044, 19.223], [-0.116, 0.655, 19.371], [-1.427, 4.305, 19.26], [-2.736, 8.024, 19.21], [-4.676, 9.403, 20.515], [-2.092, 2.042, 20.531], [-3.375, 5.706, 20.492], [-6.627, 6.654, 21.659], [-0.114, 4.792, 21.656], [-1.423, 8.495, 21.602], [0.534, 7.118, 22.891], [-4.678, 5.244, 22.856], [1.852, 3.413, 22.893], [-0.76, 2.484, 22.9], [-2.073, 6.186, 22.861], [-3.378, 9.886, 22.866], [2.494, 5.726, 24.136], [-2.72, 3.88, 24.102], [-4.018, 7.568, 24.101], [0.563, 2.958, 25.252], [-0.775, 6.641, 25.244], [-5.997, 4.801, 25.233], [-4.02, 3.43, 26.436], [-5.31, 7.073, 26.473], [1.154, 5.28, 26.539], [-1.414, 4.275, 26.476], [-2.715, 8.064, 26.507], [-0.118, 0.669, 26.487]]}, "structure_relaxed_in_r2scan": {"lattice_angstrom": [[3.921, 5.545, 0.0], [-7.841, 5.545, 0.0], [-3.449, 2.719, 45.568]], "species": ["Te", "Te", "Te", "Te", "Te", "Te", "Rh", "Rh", "Rh", "Rh", "Rh", "Ge", "Si", "Si", "Ge", "Si", "Rh", "Si", "Rh", "Rh", "Si", "Ge", "Si", "Ge", "Ge", "Ge", "Ge", "Ge", "Si", "Si", "Si", "Ge", "Si", "Si", "Ge", "Si", "Ge", "Ge", "Si", "Si", "Si", "Ge", "Ge", "Ge", "Si", "Si", "Si", "Ge", "Ge", "Ge", "Si", "Si", "Si", "Ge", "Ge", "Ge", "Si", "Si", "Si", "Ge", "Ge", "Ge", "Si", "Si", "Si", "Ge", "Ge", "Ge", "Si", "Si", "Si", "Ge", "Ge", "Ge", "Si", "Si", "Si", "Ge", "Ge", "Ge", "Ge", "Ge", "Si", "Si", "Si", "Ge", "Si", "Ge", "Si", "Ge", "Ge", "Si", "Ge", "Ge", "Si", "Si", "Si", "Ge", "Rh", "Rh", "Rh", "Si", "Ge", "Ge", "Si", "Si", "Rh", "Ge", "Rh", "Rh", "Rh", "Rh", "Te", "Te", "Te", "Te", "Te", "Te", "Rh", "Rh", "Rh", "Rh", "Rh", "Rh", "Te", "Te", "Te", "Te", "Te", "Te", "Rh", "Rh", "Rh", "Rh", "Rh", "Rh", "Te", "Te", "Te", "Te", "Te", "Te", "Rh", "Rh", "Rh", "Rh", "Rh", "Rh"], "cartesian_positions_angstrom": [[-6.464, 4.829, -17.872], [-1.254, 6.696, -17.915], [0.092, 3.01, -17.865], [2.054, 5.821, -16.833], [-3.099, 3.951, -16.773], [-4.618, 7.532, -16.702], [0.097, 7.048, -15.573], [-0.965, 2.8, -15.451], [-2.806, 6.175, -15.328], [-5.816, 5.267, -15.302], [1.934, 3.763, -15.215], [-1.835, 8.399, -14.694], [-0.259, 4.912, -14.625], [-3.957, 10.184, -14.382], [0.734, 1.602, -14.172], [-4.231, 5.722, -13.578], [1.936, 6.026, -13.446], [0.359, 7.868, -13.383], [-3.769, 8.125, -13.164], [-2.123, 4.261, -13.205], [-6.043, 7.951, -12.053], [0.327, 4.551, -12.041], [-1.712, 8.108, -11.988], [-1.464, 2.341, -11.909], [-4.633, 10.04, -11.895], [-4.117, 4.358, -11.63], [-5.952, 6.885, -9.875], [-1.893, 6.955, -9.858], [0.066, 5.576, -9.832], [-3.984, 11.016, -9.753], [-3.894, 5.638, -9.693], [-1.915, 1.432, -9.648], [-5.922, 8.266, -7.879], [-1.922, 8.315, -7.873], [0.039, 4.198, -7.857], [-1.942, 2.86, -7.775], [-3.936, 9.612, -7.838], [-3.92, 4.204, -7.79], [-3.921, 5.57, -5.849], [-7.849, 5.514, -5.899], [0.014, 5.557, -5.883], [-1.946, 6.943, -5.895], [-5.9, 6.922, -5.889], [1.976, 6.941, -5.874], [-1.96, 8.317, -3.921], [-5.881, 8.317, -3.921], [-1.96, 2.772, -3.921], [-3.921, 4.158, -3.921], [-3.921, 9.703, -3.921], [0.0, 4.158, -3.921], [-3.921, 5.545, -1.96], [0.0, 0.0, -1.96], [0.0, 5.545, -1.96], [-1.96, 6.931, -1.96], [-5.881, 6.931, -1.96], [1.96, 6.931, -1.96], [-1.96, 8.317, 0.0], [-5.881, 8.317, 0.0], [-1.96, 2.772, 0.0], [-3.921, 4.158, 0.0], [-3.921, 9.703, 0.0], [0.0, 4.158, 0.0], [-3.921, 5.545, 1.96], [-7.841, 5.545, 1.96], [0.0, 5.545, 1.96], [-1.96, 6.931, 1.96], [-5.881, 6.931, 1.96], [1.96, 6.931, 1.96], [-1.96, 8.317, 3.921], [1.96, 2.772, 3.921], [-1.96, 2.772, 3.921], [-3.921, 4.158, 3.921], [-3.921, 9.703, 3.921], [0.0, 4.158, 3.921], [-3.899, 5.553, 5.899], [-7.847, 5.536, 5.885], [-0.008, 5.546, 5.848], [-1.948, 6.961, 5.895], [-5.874, 6.914, 5.881], [1.951, 6.918, 5.858], [-0.002, 4.102, 7.74], [-3.94, 9.69, 7.847], [-1.967, 2.754, 7.803], [-1.927, 8.378, 7.847], [-5.888, 8.275, 7.851], [-3.876, 4.21, 7.899], [-0.031, 5.465, 9.662], [1.913, 6.893, 9.744], [-3.958, 11.046, 9.826], [-1.876, 7.023, 9.808], [-5.91, 6.883, 9.831], [-3.843, 5.664, 9.859], [-4.026, 9.606, 11.772], [0.121, 4.239, 11.711], [-2.722, 2.444, 11.753], [-5.93, 8.126, 11.88], [-1.245, 8.062, 11.921], [-3.685, 4.702, 12.073], [-0.004, 6.287, 13.01], [-5.882, 4.442, 13.034], [-1.664, 4.047, 13.315], [3.263, 5.041, 13.888], [-1.89, 1.664, 13.971], [-5.837, 7.092, 14.163], [-1.82, 6.236, 14.444], [0.292, 4.68, 14.829], [-3.972, 5.617, 14.99], [-1.312, 8.943, 15.063], [2.292, 3.659, 15.479], [-6.852, 5.207, 15.515], [-0.433, 2.618, 15.719], [0.096, 6.952, 15.746], [-2.677, 3.807, 16.82], [-4.061, 7.491, 16.927], [2.535, 5.855, 16.986], [0.588, 2.956, 18.134], [-6.05, 4.782, 18.096], [-0.789, 6.604, 18.145], [1.184, 5.314, 19.352], [-4.031, 3.382, 19.232], [-5.327, 7.032, 19.247], [-0.112, 0.623, 19.425], [-1.412, 4.277, 19.296], [-2.752, 8.009, 19.233], [-4.705, 9.387, 20.534], [-2.09, 2.039, 20.548], [-3.38, 5.685, 20.507], [-6.614, 6.646, 21.676], [-0.115, 4.786, 21.662], [-1.442, 8.478, 21.613], [0.537, 7.136, 22.877], [-4.67, 5.2, 22.858], [1.851, 3.408, 22.907], [-0.748, 2.466, 22.918], [-2.06, 6.17, 22.873], [-3.39, 9.902, 22.859], [2.485, 5.728, 24.127], [-2.712, 3.871, 24.113], [-4.015, 7.55, 24.086], [0.579, 2.965, 25.253], [-0.788, 6.633, 25.241], [-6.002, 4.789, 25.214], [-4.03, 3.429, 26.418], [-5.298, 7.025, 26.457], [1.144, 5.298, 26.554], [-1.404, 4.252, 26.48], [-2.727, 8.069, 26.474], [-0.13, 0.673, 26.438]]}}], "notes_on_the_results": {"notes": ["at hole barriers under 0.13 eV the Fermi level is inside r²SCAN's own valence band, whose holes may hold the barrier up", "in all of its cells the two crystals have mixed, so the interface isn't abrupt: the barrier there is that of the mixed layer found, and not of the contact's own crystal and face, and the interface energy includes the heat of that reaction, as far as this thin cell and short search let it go", "the search could add or remove atoms at the chemical potentials given, as if from a reservoir, and the interface energy includes what that gained; had the two crystals been their only source, with pure elements left over, the same cells would give 0.11 J/m², or less if those elements reacted in turn"]}, "run_times": ["structure search with the learned potential PET-MAD, 2 runs (92 to 148 atoms): 572 to 806 s each on 16 vCPUs (AMD EPYC).", "r²SCAN relaxation in our DFT code, 2 runs (92 to 148 atoms): 164 to 240 s each on 16 vCPUs (Intel Xeon).", "r²SCAN single point in our DFT code (92 atoms): 185 s on 16 vCPUs (AMD EPYC).", "r²SCAN single point in our DFT code (148 atoms): 566 s on 16 vCPUs (Intel Xeon)."]}